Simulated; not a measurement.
{"formula": "BaSrTaN3", "space_group": "C2/c", "property": "electronic permittivity and Born charges", "method": {"name": "HSE06 perturbation theory, with the ions held, on the structure from r²SCAN", "program": "dft", "known_error": "In our tests of HSE06 on 19 crystals without moments, the electronic permittivity was typically 2% from the measured one, and at worst 35% too low."}, "notes": ["The indices and the reflectance, at normal incidence, hold well below the gap and above the vibrations, and the polarisability is by Clausius and Mossotti's relation. A single permittivity is a mean over directions, and the single index and the reflectance follow from the mean electronic permittivity. The principal indices are listed lowest first, and the birefringence is their spread.", "Tensors have x along a and y in the plane of a and b, and a Born tensor is that of the atom at its site's listed position, with a row for each direction of the field. An element's sites are numbered in the structure's order.", "The values leave out spin–orbit coupling.", "The remaining notes are on the crystal's structure and ground state.", "The gap in r²SCAN is typically 20 to 30% too narrow, by our tests."], "caution": "Some of these results are doubtful; see the notes after them.", "values": {"electronic_permittivity": 5.93, "refractive_index": 2.44, "principal_refractive_indices": [2.328, 2.389, 2.583], "birefringence": 0.255, "reflectance_below_the_gap": 0.175, "electronic_polarisability_Å3_per_formula_unit": 15.6, "electronic_permittivity_tensor": [[5.54, 0, -0.36], [0, 5.71, 0], [-0.36, 0, 6.56]], "born_charges_e": [{"site": "Ba", "mean": 2.77, "tensor": [[2.57, 0, 0.01], [0, 2.86, 0], [-0.02, 0, 2.87]]}, {"site": "Sr", "mean": 2.59, "tensor": [[3.25, 0, 0.01], [0, 2.34, 0], [0.12, 0, 2.19]]}, {"site": "Ta", "mean": 4.47, "tensor": [[3.17, 0, -1.23], [0, 3.86, 0], [-1.43, 0, 6.38]]}, {"site": "N1", "mean": -3.17, "tensor": [[-2.18, 0, 0.38], [0, -4.8, 0], [0.64, 0, -2.52]]}, {"site": "N2", "mean": -3.33, "tensor": [[-3.41, -0.31, 0.41], [-0.4, -2.13, -0.58], [0.34, -0.98, -4.46]]}]}, "structure": {"cell": {"a": 6.156, "b": 12.045, "c": 5.786, "beta": 101.03}, "sites": [["Ba", "4e", 0, 0.2472, 0.25], ["Sr", "4e", 0, 0.5787, 0.25], ["Ta", "4e", 0, 0.9491, 0.25], ["N", "4e", 0, 0.7885, 0.25], ["N", "8f", 0.2099, 0.0374, 0.4932]], "relaxed_in": "r²SCAN", "starting_structure": "a calculated one from the Alexandria database"}, "ground_state": {"method": "r²SCAN", "program": "dft", "energy_above_hull_meV_per_atom": 56, "magnetic_order": "none"}, "notes_on_the_results": {"notes": ["The structure's stability wasn't tested in HSE06. In r²SCAN a vibration at Γ is imaginary, at 71i cm⁻¹."]}, "run_times": {"this_property": ["HSE06 single point (12 atoms, 3×3×3 k-mesh): 23 s on 16 vCPUs (Intel Xeon).", "HSE06 DFPT permittivity and Born charges with their ground state (12 atoms, 3×3×3 k-mesh, further k-points of its own for the field's response): 73 s on 16 vCPUs (AMD EPYC).", "Together these used 26 vCPU-minutes."]}}